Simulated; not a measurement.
{"formula": "Ca2Pt7AlAs3", "space_group": "I-4m2", "property": "optical response and colour of a metal", "method": {"name": "r²SCAN", "program": "dft", "known_error": "In our tests on 21 metals, its reflectance near 633 nm missed the measured one by 4 percentage points in the median, but by 19 to 28 in copper, TiN and AuAl₂, and in an earlier test by 38 in VN."}, "notes": ["The spectrum is that of independent particles, without local fields or spin–orbit coupling. The free electrons' damping isn't calculated, but taken as 0.1 eV. The transitions between bands are smeared by 0.1 eV, and their lifetimes, which would smooth peaks and dips, are left out.", "A reflectance is a flat surface's at normal incidence, and the colour is that of its mirror reflection in daylight. They and ε are means over polarisations. The film is free-standing and has that mean ε, and the sunlight is AM1.5G. The sphere is far smaller than the wavelength, and a value for a range is a mean over photon energy.", "The lowest plasmon is taken as the first energy at which ε₁ rises through zero with an ε₂ under 2, or under 5 if that zero is sharp. The strongest peak of energy loss can lie far higher. Over 8 eV ε₁ often grazes zero, so the plasmon can be many eV wide, and another zero could have counted. Its energy hasn't been tested against measurement."], "structure": {"cell": {"a": 4.06, "c": 28.258}, "sites": [["Ca", "4e", 0, 0, 0.3357], ["Pt", "2a", 0, 0, 0], ["Pt", "4e", 0, 0, 0.203], ["Pt", "4f", 0, 0.5, 0.0656], ["Pt", "4f", 0, 0.5, 0.568], ["Al", "2b", 0, 0, 0.5], ["As", "2c", 0, 0.5, 0.25], ["As", "4e", 0, 0, 0.1188]], "relaxed_in": "r²SCAN", "starting_structure": "a calculated one, made by putting other elements into a structure from the Materials Project or the Crystallography Open Database and relaxing it with the learned potential PET-OMat"}, "values": {"unscreened_plasma_energy_of_free_electrons_eV": 2.33, "least_unscreened_plasma_energy_over_polarisations_eV": 1.51, "polarisation_of_plasmon_and_onset": "across c", "lowest_plasmon_eV": 15.18, "interband_onset_eV": null, "reflectance_percent": {"450 nm": 48, "550 nm": 55, "633 nm": 58, "650 nm": 58}, "permittivity_at_633_nm": {"ε1": -2.3, "ε2": 23}, "interband_ε2": {"0.5 eV": 39, "0.75 eV": 34, "1 eV": 37, "1.25 eV": 36, "1.5 eV": 30, "2 eV": 22, "3 eV": 11, "5 eV": 6.9}, "plasmonic_quality_−ε1/ε2_at_633_nm": 0.1, "colour_CIELAB": {"L*": 79, "a*": -1, "b*": 6, "C*": 6}, "sunlight_absorbed_by_an_opaque_piece_percent": 44, "daylight_through_a_10_nm_film_percent": 23, "width_of_hyperbolic_range_eV": 0.0, "absorption_of_a_small_sphere_in_water_um2_per_um3": {"400 to 700 nm": 18, "700 to 1350 nm": 4.2}, "mean_interband_ε2_from_800_to_2500_nm": 35}, "ground_state": {"method": "r²SCAN", "program": "dft", "energy_above_hull_meV_per_atom": 24, "magnetic_order": "none"}, "notes_on_the_results": {"notes": ["The free electrons' plasma energy is 2.33 eV (2.6 across c and 1.5 along c). The plasmon is given for light polarised across c, where the crystal conducts best. That polarisation's ε₁ first rises through zero at 0.49 eV, but with an ε₂ of 42 that is too damped to count as a plasmon. The lowest zero that is sharp, or has little loss, is the plasmon at 15.18 eV.", "For light polarised across c, the ε₂ of the transitions between bands is already over 1 at 0.3 eV, the lowest energy that is looked at, so no onset is given. A clear window, in which it stays under 1 just above the plasmon, is looked for only where the plasmon lies under 5 eV.", "At 633 nm, depending on the polarisation, it reflects 57% across c and 61% along c, a contrast of 4 points.", "The absorption of a small sphere of it in water has no strong, clear peak between 0.5 and 5 eV, but rises to 60 μm² per μm³ by 5 eV. The sphere's plasmon needs ε₁ near −3.5 and a small ε₂.", "From 2.75 eV to 5.45 eV, ε₁ is negative for one polarisation and positive for another, and that is the widest of several such stretches. But to count as hyperbolic it has to be larger in size than ε₂ in both, and no such range is 0.05 eV wide. Within that stretch it comes nearest at 3.54 eV, where ε is 2.1 + 8.6i across c and −2.3 + 9.2i along c."]}, "run_times": {"this_property": ["r²SCAN single point with independent-particle optics (13 atoms, 256 k-points, 128-point k-mesh for the optics, 214 bands, k·p interpolation between the k-points): 3.1 min on 4 vCPUs (AMD EPYC)."]}}